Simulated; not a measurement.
{"formula": "Cu2CdSiSe3S", "space_group": "Cm", "property": "Pockels effect", "method": {"name": "r²SCAN perturbation theory for χ⁽²⁾, the Raman tensors, the Born charges and the vibrations at Γ, in a clamped cell at 0 K and at low optical frequency", "program": "The DFT code, with our own scripts for combining those by Veithen, Gonze and Ghosez's formula", "known_error": "In our tests on three crystals whose gaps in r²SCAN are under 1.5 eV, CdSe's r was 0.9 times the measured one, GaAs's 1.4 times, and CuCl's had the wrong sign."}, "notes": ["r is in Voigt's notation, with x along a, y along b and z normal to both. Symmetry gives the entries that aren't listed, and all change sign in the inverted crystal.", "Each largest value is over all polarisations of the light and directions of the field. The field's sense, which isn't given, is the one that makes r positive, and its parts' signs follow that.", "A field E changes the refractive index n by −n³rE/2.", "Copper's filled 3d levels lie too high in r²SCAN, which often makes the gap far too narrow, so the electrons' response may be several times too large.", "The electrons' and the ions' parts are given for the six largest entries only.", "The remaining notes are on the crystal's structure and ground state.", "r²SCAN puts Cu's and Ag's filled d levels too high, so such a compound's gap is typically 0.6 to 1.1 eV too narrow, and can close."], "structure": {"cell": {"a": 7.996, "b": 8.022, "c": 6.658, "beta": 126.3}, "sites": [["Cu", "4b", 0, 0.2357, 0], ["Cd", "2a", 0.4883, 0, 0.4791], ["Si", "2a", 0.9994, 0, 0.4806], ["Se", "2a", 0.6423, 0, 0.2172], ["Se", "4b", 0.1274, 0.2235, 0.7484], ["S", "2a", 0.0897, 0, 0.2321]], "relaxed_in": "r²SCAN", "starting_structure": "a calculated one from the Open Quantum Materials Database"}, "values": {"largest_r_pm_per_V": 3.14, "largest_n3r_pm_per_V": 72.3, "largest_n3r_over_the_permittivity_along_the_field_pm_per_V": 6.66, "of_the_largest_r": {"light_polarised": "at θ = 50° from z and φ = 91° from x", "field": "at θ = 60° from z and φ = 91° from x", "electrons_part_pm_per_V": 2.54, "ions_part_pm_per_V": 0.61, "clamped_permittivity_along_the_field": 10.9, "vibrations_that_give_most": [{"frequency_cm-1": 284, "part_pm_per_V": 0.24, "kinetic_energy": "84% on S and 13% on Cu"}, {"frequency_cm-1": 186, "part_pm_per_V": 0.22, "kinetic_energy": "70% on Se, 15% on Cd and 14% on Cu"}, {"frequency_cm-1": 192, "part_pm_per_V": 0.21, "kinetic_energy": "77% on Se and 22% on Cu"}]}, "r_pm_per_V": {"r42": -2.75, "r23": -2.31, "r51": 1.74, "r13": 1.38, "r33": -0.56, "r31": 0.17, "r53": 0.16, "r11": 0.15, "r62": 0.02, "r21": 0.0}, "electrons_parts_pm_per_V": {"r42": -2.09, "r23": -2.09, "r51": 0.89, "r13": 0.92, "r33": -0.67, "r31": 0.11}, "ions_parts_pm_per_V": {"r42": -0.66, "r23": -0.22, "r51": 0.85, "r13": 0.46, "r33": 0.11, "r31": 0.06}, "refractive_indices_for_light_polarised": {"at θ = 72° from z and φ = 180° from x": 2.786, "along b": 2.844, "at θ = 18° from z and φ = 0° from x": 2.849}}, "ground_state": {"method": "r²SCAN", "program": "dft", "energy_above_hull_meV_per_atom": 7, "magnetic_order": "none"}, "notes_on_the_results": {"notes": ["The electrons' response keeps r²SCAN's own gap, which is about 0.9 eV on its k-mesh, though a mesh can miss the band edges. The cell is clamped, as above its acoustic resonances, so the part that a piezoelectric strain adds is left out.", "The product n³r is largest for about the same light and field as r.", "The ratio of n³r to the clamped permittivity along the field is largest for about the same light and field as r."]}, "run_times": {"this_property": ["r²SCAN DFPT Raman tensors and χ⁽²⁾ with their ground state (8 atoms, 4×4×4 k-mesh, 1,440-point k-mesh for the density and further k-points of its own for the field's response): 38 min on 16 vCPUs (AMD EPYC).", "r²SCAN DFPT Γ-point phonons, permittivity and Born charges with their ground state (8 atoms, 128 k-points, 432-point k-mesh for the density and further k-points of its own for the field's response): 2.2 min on 16 vCPUs (AMD EPYC).", "Together these used 11 vCPU-hours."]}}